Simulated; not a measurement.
{"formula": "K3Sm2ErO6", "space_group": "C2/m", "property": "effective masses", "method": {"name": "r²SCAN without spin–orbit coupling or phonons, as the bare bands' conductivity masses, averaged over each edge's carriers at 300 K", "program": "Our DFT code and BoltzTraP2 26.3.1", "known_error": "We have no test with 4f electrons in the core, and in our tests against HSE06 with spin–orbit coupling, r²SCAN's mean masses were 8% off for the electrons of 12 semiconductors and 13% off for the holes of nine, which were mostly too light."}, "notes": ["A carrier's mass is the harmonic mean over directions.", "The distance to the next band is the least at one k-point, among the states within 0.1 eV of the edge.", "Real 4f levels, which are left out, can lie within the gap, and then take the place of a band edge.", "Coordinates of k are in the reciprocal axes of the conventional cell.", "The remaining notes are on the crystal's structure and ground state.", "Sm and Er are calculated as trivalent, with their 4f electrons held in the core, so those moments and levels are left out. Their PAW files are pslibrary's, regenerated with an added f projector that was set by agreement with VASP.", "Sm's empty 4f level may really lie below the conduction band, and narrow the gap.", "The gap in r²SCAN is usually too narrow, unless a real 4f level lies inside it."], "structure": {"cell": {"a": 6.078, "b": 10.528, "c": 6.533, "beta": 108.03}, "sites": [["K", "2a", 0, 0, 0], ["K", "4g", 0, 0.335, 0], ["Sm", "4h", 0, 0.1667, 0.5], ["Er", "2d", 0, 0.5, 0.5], ["O", "4i", 0.2391, 0, 0.6882], ["O", "8j", 0.2244, 0.3382, 0.6885]], "relaxed_in": "r²SCAN", "starting_structure": "a calculated one from the Alexandria database"}, "values": {"electron_mass_mₑ": 0.7, "electron_masses_by_direction_mₑ": {"at 7° from [101]": 0.68, "along b": 0.7, "at 11° from [10−1]": 0.72}, "electron_density_of_states_mass_mₑ": 1.4, "effective_density_of_conduction_states_at_300_K_per_cm3": 4.3e+19, "conduction_bottom_at": "zone-boundary point k = (0, 1, 0)", "distance_to_the_next_conduction_band_eV": 0.7, "hole_mass_mₑ": 2.5, "hole_masses_by_direction_mₑ": {"along a": 1.8, "along b": 1.9, "normal to the ab plane": 7.9}, "hole_density_of_states_mass_mₑ": 4.8, "effective_density_of_valence_states_at_300_K_per_cm3": 2.6e+20, "valence_top_at": "Γ", "distance_to_the_next_valence_band_eV": 0.0}, "ground_state": {"method": "r²SCAN", "program": "our DFT code", "energy_above_hull_meV_per_atom": 5, "magnetic_order_without_4f_moments": "none"}, "notes_on_the_results": {"notes": ["Two bands meet at the valence top, to within 5 meV.", "The interpolation failed our checks on a uniform k-mesh of 294 points, so these masses are from one of 800, with any finer points near the band edges."]}, "run_times": {"this_property": ["Our DFT code, r²SCAN single point with band energies, 10 runs (12 atoms, 48 k-points): from 6 s (bands at 227 k-points) to 19 s (bands at 754 k-points) on 16 vCPUs, summing to 2.1 min.", "BoltzTraP2, band interpolation and Boltzmann transport (12 atoms, 8 bands, 586 irreducible k-points): 8 s on 4 vCPUs (Intel Xeon).", "BoltzTraP2, band interpolation and Boltzmann transport (12 atoms, 8 bands, 1,726 irreducible k-points): 28 s on 32 vCPUs (AMD EPYC).", "Together these used 49 vCPU-minutes."]}}